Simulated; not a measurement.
{"formula": "AcTaS4", "space_group": "I4_1/amd", "property": "refractive index and optical absorption", "method": {"name": "r²SCAN+rVV10 by independent particles, moved to HSE06's gap, without excitons, local fields, phonons or spin–orbit coupling", "program": "dft", "known_error": "In our tests on 54 crystals with direct gaps over 1.2 eV, it missed the refractive index measured below the gap by 3% on average, while Abbe numbers were about a quarter too high, and absorption near the edge was often only half the measured."}, "notes": ["The onsets share the error of HSE06's gap. In our tests on 150 semiconductors to which it gave 1 to 4 eV, HSE06 missed the measured gap by 0.3 eV on average, and was up to about 1 eV too narrow in ionic ones.", "The remaining notes are on the crystal's structure and ground state.", "The gap in r²SCAN+rVV10 is typically 20 to 30% too narrow, by our tests."], "structure": {"origin_choice": 2, "cell": {"a": 9.494, "c": 7.923}, "sites": [["Ac", "4a", 0, 0.75, 0.125], ["Ta", "4b", 0, 0.25, 0.375], ["S", "16h", 0, 0.0641, 0.1969]], "relaxed_in": "r²SCAN+rVV10", "starting_structure": "a calculated one from the Alexandria database"}, "values": {"refractive_index_at_long_wavelengths": 2.34, "electronic_permittivity": 5.49, "refractive_index_at_589_nm": 2.5, "refractive_index_at_589_nm_by_polarisation": {"across c": 2.44, "along c": 2.63}, "birefringence_at_long_wavelengths": 0.161, "birefringence_at_589_nm": 0.193, "abbe_number": null, "onset_of_direct_absorption_at_1_per_μm_eV": 3.14, "onset_above_band_gap_eV": 0.46, "onset_of_direct_absorption_at_10_per_μm_eV": 3.56, "direct_absorption_at_589_nm_per_μm": 0, "efficiency_of_an_ideal_solar_cell_0.5_μm_thick_by_direct_absorption_percent": 2.9}, "ground_state": {"method": "r²SCAN+rVV10", "program": "dft", "energy_above_hull_meV_per_atom": 44, "magnetic_order": "none"}, "notes_on_the_results": {"notes": ["Every transition is moved up by 0.57 eV, which makes the least direct gap 2.73 eV, as in HSE06. The band gap in HSE06 is 2.67 eV, and without phonons nothing is absorbed between the two.", "The transition across r²SCAN+rVV10's least direct gap, at Γ, is forbidden or nearly so: its Kane energy 2|p|²/m is under 0.01 eV. The first transition at that point whose mean Kane energy is 1 eV or more lies 0.42 eV higher.", "Direct absorption that is under 1 per μm, but can still matter in a thick piece, begins at the least direct gap of 2.73 eV.", "The polarisations' onsets lie close together: their spread, from where one reaches 1 per μm to where all do, is 0.01 eV.", "Up to 10 eV, the mean ε₂, smoothed by 0.1 eV, has 5 peaks, of which the lowest in energy and the most prominent are 6.4 at 3.8 eV, 6.6 at 5.4 eV, 6.7 at 6.3 eV and 5.1 at 8.3 eV.", "The mean index rises by 0.1460 from 656 to 486 nm, for an Abbe number of 10.3, which doesn't count, since the crystal absorbs at or near those wavelengths.", "Sunlight (AM1.5G) offers 4.3 mA/cm² above the band gap of 2.67 eV, of which a film 500 nm thick on a mirror, with no reflection at its front, absorbs 1.3 by direct transitions. With only the radiative loss of a perfect absorber with that gap, a film's efficiency would be 2.9%."]}, "run_times": {"this_property": ["HSE06 single point with band energies (12 atoms, 3×3×3 k-mesh, bands at 4 k-points): 27 s on 16 vCPUs (Intel Xeon).", "r²SCAN+rVV10 single point with independent-particle optics, 2 runs (12 atoms, 45 k-points): 22 s (1 k-point for the optics, 57 empty bands) and 4.2 min (97 empty bands, k·p interpolation between the k-points) on 4 vCPUs.", "Together these used 25 vCPU-minutes."]}}